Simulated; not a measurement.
{"formula": "BaPd4Au8", "space_group": "I4/mmm", "property": "optical response and colour of a metal", "method": {"name": "r²SCAN", "program": "dft", "known_error": "In our tests on 21 metals, its reflectance near 633 nm missed the measured one by 4 percentage points in the median, but by 19 to 28 in copper, TiN and AuAl₂, and in an earlier test by 38 in VN."}, "notes": ["The spectrum is that of independent particles, without local fields or spin–orbit coupling. The free electrons' damping isn't calculated, but taken as 0.1 eV. The transitions between bands are smeared by 0.1 eV, and their lifetimes, which would smooth peaks and dips, are left out.", "A reflectance is a flat surface's at normal incidence, and the colour is that of its mirror reflection in daylight. They and ε are means over polarisations. The film is free-standing and has that mean ε, and the sunlight is AM1.5G. The sphere is far smaller than the wavelength, and a value for a range is a mean over photon energy.", "r²SCAN puts the filled d bands of Au too high, so any transitions from them begin too low, in a true metal by some tenths of an eV.", "The lowest plasmon is taken as the first energy at which ε₁ rises through zero with an ε₂ under 2, or under 5 if that zero is sharp."], "values": {"unscreened_plasma_energy_of_free_electrons_eV": 4.42, "least_unscreened_plasma_energy_over_polarisations_eV": 3.96, "polarisation_of_plasmon_and_onset": "across c", "lowest_plasmon_eV": null, "interband_onset_eV": null, "reflectance_percent": {"450 nm": 46, "550 nm": 50, "633 nm": 54, "650 nm": 55}, "permittivity_at_633_nm": {"ε1": -3.6, "ε2": 14}, "interband_ε2": {"0.5 eV": 81, "0.75 eV": 50, "1 eV": 30, "1.25 eV": 22, "1.5 eV": 19, "2 eV": 13, "3 eV": 11, "5 eV": 5.4}, "plasmonic_quality_−ε1/ε2_at_633_nm": 0.26, "colour_CIELAB": {"L*": 76, "a*": 1, "b*": 4, "C*": 4}, "sunlight_absorbed_by_an_opaque_piece_percent": 41, "daylight_through_a_10_nm_film_percent": 32, "width_of_hyperbolic_range_eV": 0.0, "absorption_of_a_small_sphere_in_water_um2_per_um3": {"400 to 700 nm": 20, "700 to 1350 nm": 6.3}, "mean_interband_ε2_from_800_to_2500_nm": 38}, "structure": {"cell": {"a": 9.331, "c": 5.589}, "sites": [["Ba", "2a", 0, 0, 0], ["Pd", "8f", 0.25, 0.25, 0.25], ["Au", "8i", 0.3457, 0, 0], ["Au", "8j", 0.2748, 0.5, 0]], "relaxed_in": "r²SCAN", "starting_structure": "a calculated one from the Alexandria database"}, "ground_state": {"method": "r²SCAN", "program": "dft", "energy_above_hull_meV_per_atom": 31, "magnetic_order": "none"}, "notes_on_the_results": {"notes": ["The free electrons' plasma energy is 4.42 eV (4.6 across c and 4.0 along c). The plasmon is given for light polarised across c, where the crystal conducts best. That polarisation's ε₁ first rises through zero at 3.18 eV, but with an ε₂ of 11 that is too damped to count as a plasmon. That polarisation has no plasmon up to 24 eV.", "Up to 8 eV, the mean ε₂ of the transitions between bands has a local peak of 82 at 0.5 eV. For light polarised across c, the ε₂ of the transitions between bands is already over 1 at 0.3 eV, the lowest energy that is looked at, so no onset is given.", "At 633 nm, depending on the polarisation, it reflects 55% across c and 51% along c, a contrast of 4 points.", "The absorption of a small sphere of it in water has no strong, clear peak between 0.5 and 5 eV, but rises to 88 μm² per μm³ by 5 eV. The sphere's plasmon needs ε₁ near −3.5 and a small ε₂.", "From 2.10 eV to 2.27 eV, ε₁ is negative for one polarisation and positive for another, and that is the widest of several such stretches. But to count as hyperbolic it has to be larger in size than ε₂ in both, and no such range is 0.05 eV wide. Within that stretch it comes nearest at 2.20 eV, where ε is −2.3 + 13i across c and 0.57 + 15i along c."]}, "run_times": {"this_property": ["r²SCAN single point with independent-particle optics (13 atoms, 256 k-points, 128-point k-mesh for the optics, 214 bands, k·p interpolation between the k-points): 2.9 min on 4 vCPUs (AMD EPYC)."]}}